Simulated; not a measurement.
{"formula": "Ta3W", "space_group": "P2/m", "property": "relaxed structure and formation energy", "method": {"name": "r²SCAN", "program": "dft", "known_error": "On alloys and other crystals with few anions or none in our tests, it missed measured formation enthalpies by 0.05 eV per atom and volumes by 1.5% on average. Its competing phases and elements may have used one too. Put on one zero, their energies agreed within 0.13 meV per atom in nine of ten, but about one magnetic run in fifty ended in another state."}, "notes": ["A learned potential took the relaxation's first steps, and DFT finished it. No distortion of lower symmetry was looked for, except any that an order of spins or orbitals brings, so the crystal may be unstable against one.", "The values with spin–orbit coupling rest on a further run, with no atom moved. All the others leave it out.", "The hull is built from a list of measured and predicted phases of these elements, in the same method. Most of those were relaxed by a learned potential and then loosely by DFT, which in a few left the potential's cell as it was.", "In our tests the cohesive energies of 22 transition metals missed by 0.4 eV per atom on average, and a compound carries its elements' errors in proportion.", "The states at the Fermi level are averaged over about 0.1 eV.", "A label such as Ta1 counts that element's sites, in the structure's order.", "The formation energy is relative to bcc Ta and bcc W."], "structure": {"cell": {"a": 2.842, "b": 4.609, "c": 5.402, "beta": 100.31}, "sites": [["Ta", "1a", 0, 0, 0], ["Ta", "2n", 0.2647, 0.5, 0.7461], ["W", "1g", 0.5, 0, 0.5]], "relaxed_in": "r²SCAN", "before_relaxation": {"source": "a calculated one from the Alexandria database", "space_group": "P2/m", "cell": {"a": 2.865, "b": 4.613, "c": 5.431, "beta": 100.52}, "sites": [["Ta", "1a", 0, 0, 0], ["Ta", "2n", 0.2642, 0.5, 0.7459], ["W", "1g", 0.5, 0, 0.5]]}}, "values": {"formation_energy_eV_per_atom": -0.036, "energy_above_hull_meV_per_atom": 28, "cohesive_energy_eV_per_atom": 7.99, "band_gap_eV": 0.0, "states_at_fermi_level_per_eV_per_atom": 0.95, "unenhanced_sommerfeld_coefficient_mJ_per_K2_per_mol_of_atoms": 2.25, "density_g_per_cm3": 17.33, "volume_Å3_per_atom": 17.4, "magnetic_order": "none", "formation_energy_with_spin_orbit_eV_per_atom": -0.034, "band_gap_with_spin_orbit_eV": 0.0, "states_at_fermi_level_with_spin_orbit_per_eV_per_atom": 0.99, "dimensions_of_bonding": 3, "is_polar": false, "nearest_neighbours_Å": {"Ta–W": 2.8}, "neighbours": {"Ta1": "4 W (2 at 2.82 and 2 at 3.27 Å) and 10 Ta (2 at 2.84, 4 at 2.85 and 4 at 3.25 Å)", "Ta2": "4 W (2 at 2.80 and 2 at 3.28 Å) and 10 Ta at 2.81 to 3.36 Å", "W": "12 Ta (6 at 2.80 to 2.82 and 6 at 3.27 to 3.28 Å) and 2 W at 2.84 Å"}, "lowest_mixture_of_other_formulas": [{"formula": "Ta4W", "space_group": "I4/m", "share_of_atoms": 0.625, "formation_energy_eV_per_atom": -0.052, "structure_is_from": "Alexandria"}, {"formula": "Ta2W", "space_group": "I4/mmm", "share_of_atoms": 0.375, "formation_energy_eV_per_atom": -0.079, "structure_is_from": "Alexandria"}], "energy_above_that_mixture_meV_per_atom": 26}, "notes_on_the_results": {"notes": ["The crystal lies 28 meV per atom above another structure of this formula, one from Alexandria in space group Immm. That structure has a formation energy of −0.064 eV per atom and 17.4 Å³ per atom, and is listed with 4 atoms in its primitive cell. On its own mesh of k-points, that structure's gap is zero in r²SCAN.", "No lower state came from starting with parallel or opposed spins."]}, "run_times": {"relaxation_and_ground_state": ["The learned potential PET-MAD, first guess at the structure, which DFT may not use (4 atoms): 11 s on 4 vCPUs (AMD EPYC).", "r²SCAN single point, 18 runs: from 6 s (4 atoms, 480 k-points, light settings) to 18 s (8 atoms, 240 k-points, spin-polarised, light settings) on 4 vCPUs (AMD EPYC), summing to 3.5 min.", "r²SCAN relaxation (4 atoms, 520 k-points, 6 steps): 15 s on 4 vCPUs (AMD EPYC).", "r²SCAN relaxation (4 atoms, 3,040 k-points, 5 steps): 21 s on 16 vCPUs (AMD EPYC).", "r²SCAN single point with band energies (4 atoms, 660 k-points, bands at 794 k-points): 8 s on 16 vCPUs (AMD EPYC).", "r²SCAN single point with density of states (4 atoms, 2,000 k-points): 7 s on 16 vCPUs (AMD EPYC).", "r²SCAN+SOC single point with density of states (4 atoms, 2,000 k-points): 26 s on 16 vCPUs (AMD EPYC).", "Together these used 32 vCPU-minutes."]}}